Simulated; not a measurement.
{"formula": "Ti3V3Sn2", "space_group": "Pmm2", "property": "Bader charges", "method": {"name": "r²SCAN, with Bader's analysis of the density", "program": "our DFT code", "known_error": "In our tests on over 100 crystals, our DFT code's and VASP's mean charges of an element differed by 0.01 e in the median, and by about 0.3 e at most, in perchlorates, where our DFT code's match a calculation with all the electrons."}, "notes": ["Sites are numbered by element in the order of the structure's list, and are given only where an element's atoms differ by 0.05 e or more.", "A Bader charge is not an oxidation state: in a salt it's usually smaller, and in an alloy it also counts how the atoms share the space.", "Our own script averages the atoms' charges, and gives any maximum of the density on a bond between two like atoms of a non-metal or metalloid to those atoms.", "Electrons between the atoms, as in an electride, count as an atom's unless the density has a maximum there.", "The values leave out spin–orbit coupling.", "The remaining notes are on the crystal's structure and ground state.", "r²SCAN can give a metal moments that are too large, or that the real one lacks, and can choose the wrong order.", "r²SCAN's large moments on V made several metals' volumes over 5% too large in our tests."], "caution": "The crystal's structure or ground state is in some doubt; see the notes after the results.", "values": {"mean_charges_e": {"Ti": 0.8, "V": 0.22, "Sn": -1.54}, "charges_of_unlike_sites_e": {"Ti1": 0.87, "Ti2": 0.77, "V1": 0.13, "V2": 0.27}, "mean_basin_volumes_Å3": {"Ti": 12.8, "V": 15.0, "Sn": 25.9}}, "structure": {"cell": {"a": 5.14, "b": 5.111, "c": 5.159}, "sites": [["Ti", "1a", 0, 0, 0], ["Ti", "2h", 0.5, 0.2485, 0.2523], ["V", "1a", 0, 0, 0.5035], ["V", "2f", 0.2475, 0.5, 0.758], ["Sn", "1b", 0, 0.5, 0.2602], ["Sn", "1c", 0.5, 0, 0.7507]], "relaxed_in": "r²SCAN", "starting_structure": "a calculated one from the Open Quantum Materials Database"}, "ground_state": {"method": "r²SCAN", "program": "our DFT code", "energy_above_hull_meV_per_atom": 91, "magnetic_order": "antiferromagnetic"}, "notes_on_the_results": {"notes": ["The remaining notes are on the crystal's structure and ground state.", "In its magnetic order, a distortion strains the crystal by up to 1.7% and shifts atoms by up to 0.05 Å, which is averaged out in the structure that is given."]}, "run_times": {"this_property": ["Our DFT code, r²SCAN single point with Bader charges (16 atoms, 350 k-points, spin-polarised): 61 s on 16 vCPUs (AMD EPYC)."]}}